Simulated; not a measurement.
{"formula": "ZnRhTeO6", "space_group": "P-31c", "property": "electronic permittivity and Born charges", "method": {"name": "HSE06 perturbation theory, with the ions held, on the structure from r²SCAN, in its magnetic order and averaged over that order's domains", "program": "dft", "known_error": "In our tests of HSE06 on 15 magnetic insulators, beside four in which it gave no value or didn't finish, the electronic permittivity was typically 6% from the measured one, and no crystal's mean error was much over 10%, except in two compounds of Eu, whose values were 20 and 51% too high, but no tested crystal had a moment on a 4d or 5d metal."}, "notes": ["HSE06, or a U, can also open a gap in a crystal that is really a metal, and an insulator's response then doesn't apply to it.", "The indices and the reflectance, at normal incidence, hold well below the gap and above the vibrations, and the polarisability is by Clausius and Mossotti's relation. A single permittivity is a mean over directions, and the single index and the reflectance follow from the mean electronic permittivity. The principal indices are listed lowest first, and the birefringence is their spread.", "Tensors have x along a and y in the plane of a and b, and a Born tensor is that of the atom at its site's listed position, with a row for each direction of the field.", "The structure's stability wasn't tested in HSE06.", "The remaining notes are on the crystal's structure and ground state.", "Without a U, r²SCAN can turn an insulating oxide or halide with moments into a metal.", "The magnetic orders were compared without spin–orbit coupling, which is strong on Rh, and can change which is lowest.", "r²SCAN can give a metal moments that are too large, or that the real one lacks, and can choose the wrong order."], "caution": "Some of these results are doubtful; see the notes after them.", "values": {"electronic_permittivity": 6.0, "refractive_index": 2.45, "principal_refractive_indices": [2.036, 2.631, 2.631], "birefringence": 0.595, "reflectance_below_the_gap": 0.176, "electronic_polarisability_Å3_per_formula_unit": 14.9, "electronic_permittivity_tensor": [[6.92, 0, 0], [0, 6.92, 0], [0, 0, 4.15]], "born_charges_e": [{"site": "Zn", "mean": 3.16, "tensor": [[3.12, 0.22, 0], [-0.22, 3.12, 0], [0, 0, 3.24]]}, {"site": "Rh", "mean": 5.42, "tensor": [[6.9, 0, 0], [0, 6.9, 0], [0, 0, 2.45]]}, {"site": "Te", "mean": 4.43, "tensor": [[5.22, 0, 0], [0, 5.22, 0], [0, 0, 2.83]]}, {"site": "O", "mean": -2.17, "tensor": [[-3.82, -0.8, 0.36], [0.48, -1.26, -0.77], [0.53, -0.37, -1.42]]}]}, "structure": {"cell": {"a": 5.108, "c": 8.853}, "sites": [["Zn", "2b", 0, 0, 0], ["Rh", "2c", "1/3", "2/3", 0.25], ["Te", "2d", "2/3", "1/3", 0.25], ["O", "12i", 0.006, 0.3525, 0.6319]], "relaxed_in": "r²SCAN", "starting_structure": "a calculated one from the Alexandria database"}, "ground_state": {"method": "r²SCAN", "program": "dft", "energy_above_hull_meV_per_atom": 60, "magnetic_order": "ferromagnetic"}, "notes_on_the_results": {"notes": ["The crystal has no gap in r²SCAN, and a separate run found one of 0.69 eV in HSE06. That gap is without spin–orbit coupling, which could narrow or close it.", "Where the gap without exact exchange is narrow or closed, as it is here, HSE06's electronic permittivity can be far off."]}, "run_times": {"this_property": ["HSE06 single point (18 atoms, 48 k-points, spin-polarised): 30 s on 16 vCPUs (AMD EPYC).", "HSE06 DFPT permittivity and Born charges with their ground state (18 atoms, 48 k-points, further k-points of its own for the field's response, spin-polarised): 14 min on 32 vCPUs (Intel Xeon).", "Together these used 7.9 vCPU-hours."]}}